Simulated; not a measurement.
{"formula": "Ni15SnSb4", "space_group": "P4/mmm", "property": "relaxed structure and formation energy", "method": {"name": "r²SCAN", "program": "dft", "known_error": "On compounds other than oxides and halides in our tests, it missed measured formation enthalpies by 0.06 eV per atom and volumes by 1.6% on average. Its competing phases and elements may have used any of our builds. Put on one zero, their energies agreed within 0.13 meV per atom in nine of ten, but about one magnetic run in fifty ended in another state."}, "notes": ["A learned potential took the relaxation's first steps, and DFT finished it. No distortion of lower symmetry was looked for, except any that an order of spins or orbitals brings, so the crystal may be unstable against one.", "The values with spin–orbit coupling rest on a further run, with no atom moved. All the others leave it out.", "The hull is built from a list of measured and predicted phases of these elements, in the same method. Most of those were relaxed by a learned potential and then loosely by DFT, which in a few left the potential's cell as it was.", "In our tests the cohesive energies of 22 transition metals missed by 0.4 eV per atom on average, and a compound carries its elements' errors in proportion.", "The states at the Fermi level are averaged over about 0.1 eV.", "A label such as Ni1 counts that element's sites, in the structure's order.", "The formation energy is relative to ferromagnetic fcc Ni, grey Sn and rhombohedral Sb.", "Our list of phases has no other structure of this formula, so none was compared.", "r²SCAN puts grey tin, the reference for Sn, about 0.1 eV per atom too far below white tin, the metal (against the real difference in Mehl et al., arXiv:2010.07168). So a metal's formation energy can be about 0.1 eV too high for each Sn atom, as our fit to measured intermetallics also finds, with a wide scatter. That changes its energy above the hull only where elemental Sn is a competing phase."], "values": {"formation_energy_eV_per_atom": -0.099, "energy_above_hull_meV_per_atom": 29, "cohesive_energy_eV_per_atom": 4.26, "band_gap_eV": 0.0, "states_at_fermi_level_per_eV_per_atom": 0.82, "unenhanced_sommerfeld_coefficient_mJ_per_K2_per_mol_of_atoms": 1.94, "density_g_per_cm3": 9.82, "volume_Å3_per_atom": 12.57, "magnetic_order": "none", "formation_energy_with_spin_orbit_eV_per_atom": -0.096, "band_gap_with_spin_orbit_eV": 0.0, "states_at_fermi_level_with_spin_orbit_per_eV_per_atom": 0.82, "dimensions_of_bonding": 3, "is_polar": false, "nearest_neighbours_Å": {"Ni–Sb": 2.59, "Ni–Ni": 2.6, "Ni–Sn": 2.61}, "neighbours": {"Ni1": "4 Sn at 2.61 Å and 8 Ni at 2.62 Å [cuboctahedron]", "Ni2, Ni3, Ni4 and Ni6": "8 Ni at 2.60 to 2.61 Å and 4 Sb at 2.61 to 2.62 Å [cuboctahedron]", "Ni5": "2 Sb at 2.59 Å, 8 Ni (6 at 2.61 and 2 at 2.62 Å) and 2 Sn at 2.62 Å [cuboctahedron]", "Sn": "12 Ni (4 at 2.61 and 8 at 2.62 Å) [cuboctahedron]", "Sb1 and Sb2": "12 Ni at 2.59 to 2.62 Å [cuboctahedron]"}, "shortest_distances_of_other_pairs_Å": {"Sn–Sb": 3.68, "Sn–Sn": 3.69, "Sb–Sb": 3.69}, "lowest_mixture_of_other_formulas": [{"formula": "Ni", "share_of_atoms": 0.475}, {"formula": "NiSb", "space_group": "P6_3/mmc", "share_of_atoms": 0.4, "formation_energy_eV_per_atom": -0.255, "structure_is_from": "the Materials Project"}, {"formula": "Ni3Sn2", "space_group": "Pnma", "share_of_atoms": 0.125, "formation_energy_eV_per_atom": -0.215, "structure_is_from": "the Materials Project"}], "energy_above_that_mixture_meV_per_atom": 29}, "structure": {"cell": {"a": 3.69, "c": 18.459}, "sites": [["Ni", "1a", 0, 0, 0], ["Ni", "2e", 0, 0.5, 0.5], ["Ni", "2g", 0, 0, 0.2007], ["Ni", "2g", 0, 0, 0.3999], ["Ni", "4i", 0, 0.5, 0.1007], ["Ni", "4i", 0, 0.5, 0.3], ["Sn", "1c", 0.5, 0.5, 0], ["Sb", "2h", 0.5, 0.5, 0.1995], ["Sb", "2h", 0.5, 0.5, 0.4]], "relaxed_in": "r²SCAN", "before_relaxation": {"source": "a calculated one from the Alexandria database", "space_group": "P4/mmm", "cell": {"a": 3.736, "c": 18.618}, "sites": [["Ni", "1a", 0, 0, 0], ["Ni", "2e", 0, 0.5, 0.5], ["Ni", "2g", 0, 0, 0.2009], ["Ni", "2g", 0, 0, 0.3999], ["Ni", "4i", 0, 0.5, 0.1008], ["Ni", "4i", 0, 0.5, 0.3], ["Sn", "1c", 0.5, 0.5, 0], ["Sb", "2h", 0.5, 0.5, 0.1995], ["Sb", "2h", 0.5, 0.5, 0.3999]]}}, "notes_on_the_results": {"notes": ["The relaxed crystal is itself among the listed phases, one from Alexandria.", "No lower state came from starting with parallel or opposed spins."]}, "run_times": {"relaxation_and_ground_state": ["The learned potential PET-OMat, first guess at the structure, which DFT may not use (20 atoms): 9 s on 4 vCPUs (AMD EPYC).", "r²SCAN single point, 15 runs (20 atoms): from 28 s (128 k-points, light settings) to 74 s (128 k-points, spin-polarised, light settings) on 4 vCPUs (Intel Xeon), summing to 15 min.", "r²SCAN single point, 5 runs (20 atoms): from 31 s (900 k-points) to 86 s (128 k-points, spin-polarised, light settings) on 16 vCPUs, summing to 4.0 min.", "r²SCAN relaxation (20 atoms, 144 k-points, 5 steps): 17 s on 16 vCPUs (Intel Xeon).", "r²SCAN single point with band energies (20 atoms, 256 k-points, bands at 124 k-points): 25 s on 16 vCPUs (Intel Xeon).", "r²SCAN single point with density of states (20 atoms, 98 k-points, 784-point k-mesh for the density of states): 27 s on 16 vCPUs (Intel Xeon).", "r²SCAN+SOC single point with density of states (20 atoms, 98 k-points, 784-point k-mesh for the density of states): 1.9 min on 16 vCPUs (Intel Xeon).", "Together these used 2.9 vCPU-hours."]}}